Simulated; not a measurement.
{"formula": "Nb2IrZn", "space_group": "Pmmm", "property": "Bader charges", "method": {"name": "r²SCAN, with Bader's analysis of the density", "program": "our DFT code", "known_error": "In our tests on over 100 crystals, our DFT code's and VASP's mean charges of an element differed by 0.01 e in the median, and by about 0.3 e at most, in perchlorates, where our DFT code's match a calculation with all the electrons."}, "notes": ["A Bader charge is not an oxidation state: in a salt it's usually smaller, and in an alloy it also counts how the atoms share the space.", "Our own script averages the atoms' charges, and gives any maximum of the density on a bond between two like atoms of a non-metal or metalloid to those atoms.", "Electrons between the atoms, as in an electride, count as an atom's unless the density has a maximum there.", "The values leave out spin–orbit coupling."], "structure": {"cell": {"a": 2.85, "b": 4.021, "c": 5.514}, "sites": [["Nb", "2q", 0, 0, 0.2442], ["Ir", "1f", 0.5, 0.5, 0], ["Zn", "1h", 0.5, 0.5, 0.5]], "relaxed_in": "r²SCAN", "starting_structure": "a calculated one from the Alexandria database"}, "values": {"mean_charges_e": {"Nb": 0.88, "Ir": -1.43, "Zn": -0.32}, "mean_basin_volumes_Å3": {"Nb": 14.3, "Ir": 20.2, "Zn": 14.3}}, "ground_state": {"method": "r²SCAN", "program": "our DFT code", "energy_above_hull_meV_per_atom": 73, "magnetic_order": "none"}, "run_times": {"this_property": ["Our DFT code, r²SCAN single point with Bader charges (4 atoms, 3,264 k-points): 58 s on 4 vCPUs (Intel Xeon)."]}}